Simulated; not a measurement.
{"formula": "La2AgBi", "space_group": "P4/mmm", "property": "plasma frequency and Fermi velocity", "method": {"name": "r²SCAN+rVV10", "program": "The DFT code and BoltzTraP2 26.3.1", "known_error": "In our tests on 28 metals, its plasma frequencies missed the measured ones by 13% in the median and were mostly too high, most of all in the magnets Fe and FeSn, at 1.7 and 2.6 times the measured."}, "notes": ["BoltzTraP2 interpolated the bands from 420 irreducible k-points. The sums over the Fermi surface are at 300 K, without spin–orbit coupling. The plasma frequency is Drude's, unscreened. All electrons are taken to have one mean free path λ, which isn't calculated. Correlations that make electrons heavier are left out.", "These are the figures of the magnetic order that is given, and can change much with that order."], "caution": "The crystal's structure or ground state is in some doubt; see the notes after the results.", "values": {"plasma_frequency_eV": 3.33, "rms_fermi_velocity_1e5_m_per_s": 4.56, "resistivity_times_mean_free_path_1e-16_ohm_m2": 21.6, "lowest_plasma_frequency_eV": 3.16, "highest_plasma_frequency_eV": 3.66, "resistivity_times_mean_free_path_along_best_axis_1e-16_ohm_m2": 17.7, "resistivity_times_mean_free_path_along_worst_axis_1e-16_ohm_m2": 24.3, "spin_polarisation_of_current_percent": -9}, "structure": {"cell": {"a": 5.333, "c": 4.19}, "sites": [["La", "2e", 0, 0.5, 0.5], ["Ag", "1a", 0, 0, 0], ["Bi", "1c", 0.5, 0.5, 0]], "relaxed_in": "r²SCAN+rVV10", "starting_structure": "a calculated one from the Alexandria database"}, "ground_state": {"method": "r²SCAN+rVV10", "program": "dft", "energy_above_hull_meV_per_atom": 112, "magnetic_order": "ferromagnetic", "kind_of_order_is_decided_in_this_method": false}, "notes_on_the_results": {"notes": ["The plasma frequency is 3.16 eV in the ab plane and 3.66 along c, with a root mean square of 3.33.", "The resistivity times λ is 24.3 × 10⁻¹⁶ Ω m² in the ab plane and 17.7 along c, with a harmonic mean of 21.6.", "The mean plasma frequency is 2.25 eV for the majority spin and 2.46 eV for the minority spin, which add in squares. In these sums the two spins have 0.33 and 0.28 states per eV and atom, with root-mean-square velocities of 4.17 and 4.98 × 10⁵ m/s. With one relaxation time, the current's spin polarisation is 9%, in favour of the minority spin.", "The remaining notes are on the crystal's structure and ground state.", "The magnetic order is undecided, since the lowest states are too close to rank with confidence. DFT often gives a metal weak moments that the real one lacks, so this one's may not be real."]}, "run_times": {"this_property": ["r²SCAN+rVV10 single point with band energies, 5 runs (4 atoms, 1,936 k-points, spin-polarised): from 14 s (bands at 320 k-points) to 20 s (bands at 420 k-points) on 16 vCPUs (AMD EPYC), summing to 90 s.", "BoltzTraP2, band interpolation and Boltzmann transport, 3 runs (4 atoms, 6 bands): from 5 s (70 irreducible k-points) to 7 s (180 irreducible k-points) on 4 vCPUs (Intel Xeon), summing to 18 s.", "Together these used 25 vCPU-minutes."]}}